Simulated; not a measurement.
{"formula": "Ag3BiCd2O6", "space_group": "C2/m", "property": "effective masses", "method": {"name": "HSE06 with spin–orbit coupling and without phonons, as the bare bands' conductivity masses, averaged over each edge's carriers at 300 K", "program": "dft"}, "notes": ["Coordinates of k are in the reciprocal axes of the conventional cell.", "The remaining notes are on the crystal's structure and ground state.", "r²SCAN puts Cu's and Ag's filled d levels too high, so such a compound's gap is typically 0.8 to 1.5 eV too narrow, and can close."], "caution": "Some of these results are doubtful; see the notes after them.", "structure": {"cell": {"a": 5.835, "b": 10.142, "c": 6.689, "beta": 107.87}, "sites": [["Ag", "2a", 0, 0, 0], ["Ag", "4g", 0, 0.3494, 0], ["Bi", "2d", 0, 0.5, 0.5], ["Cd", "4h", 0, 0.1669, 0.5], ["O", "4i", 0.1289, 0, 0.3253], ["O", "8j", 0.0924, 0.3453, 0.325]], "relaxed_in": "r²SCAN", "starting_structure": "a guess, made by putting other elements into another crystal's structure, and relaxing or resizing it with learned potentials"}, "values": {"electron_mass_mₑ": 0.34, "electron_mass_in_the_lightest_direction_mₑ": 0.28, "electron_mass_in_the_heaviest_direction_mₑ": 0.38, "electron_density_of_states_mass_mₑ": 0.33, "effective_density_of_conduction_states_at_300_K_per_cm3": 4.8e+18, "hole_mass_mₑ": 1.6, "hole_mass_in_the_lightest_direction_mₑ": 1.2, "hole_mass_in_the_heaviest_direction_mₑ": 2.4, "hole_density_of_states_mass_mₑ": 6.7, "effective_density_of_valence_states_at_300_K_per_cm3": 4.3e+20}, "ground_state": {"method": "r²SCAN", "program": "dft", "energy_above_hull_meV_per_atom": 0, "magnetic_order": "none"}, "notes_on_the_results": {"notes": ["Electrons at 300 K, from the DFT code's levels in HSE06, with spin–orbit coupling. The sums are on a k-mesh of 11,616 points, which is filled where there are carriers. HSE06's levels were found at 87 distinct points, and give a gap of 0.77 eV. The electrons lie in one valley at Γ.", "Over all their valleys, the conductivity mass is 0.28 mₑ at 5° from c, 0.37 along b and 0.38 at 5° from the normal to the bc plane, with a harmonic mean of 0.34. The density-of-states mass is 0.33 mₑ, and so the complexity factor is 1.0, which is that mass over the conductivity mass's harmonic mean in all three directions, both unrounded, to the power 3/2. Among the calculated states within 0.1 eV of the edge, the next band lies at least 4.03 eV higher at the same wavevector.", "Holes at 300 K, from the DFT code's levels in HSE06, with spin–orbit coupling. The sums are on a k-mesh of 3,840 points, which is filled where there are carriers. HSE06's levels were found at 980 distinct points, and give a gap of 0.76 eV. The holes lie in four valleys near k = (0.18, 0.17, −0.43).", "Over all their valleys, the conductivity mass is 1.24 mₑ at 25° from c, 1.55 along b and 2.37 at 25° from the normal to the bc plane, with a harmonic mean of 1.60. The density-of-states mass is 6.68 mₑ, and so the complexity factor is 8.5, which is that mass over the conductivity mass's harmonic mean in all three directions, both unrounded, to the power 3/2. Somewhere among the calculated states within 0.1 eV of the edge, the band meets the next."], "on_the_method": {"known_error": "We have no test on so narrow a gap, and in our tests on 15 crystals without moments and with gaps over 1 eV, HSE06's electron masses were typically 10% from the measured ones, while holes' are less sure."}}, "run_times": {"this_property": ["HSE06 single point with band energies, 2 runs (12 atoms, 100 k-points, bands at 5 k-points): 2.5 to 3.0 min each on 16 vCPUs.", "HSE06 single point (12 atoms, 100 k-points): 91 s on 16 vCPUs (AMD EPYC).", "r²SCAN single point with band energies, 2 runs (12 atoms, 36 k-points, bands at 91 k-points): 37 to 38 s each on 4 vCPUs (AMD EPYC).", "HSE06+SOC single point with band energies, 144 runs (12 atoms, 36 k-points): from 3.5 min (bands at 1 k-point) to 22 min (bands at 8 k-points) on 16 vCPUs, summing to 24 h.", "Together these used 394 vCPU-hours."]}}